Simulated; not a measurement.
{"formula": "Ca3SnN", "space_group": "Pm-3m", "property": "plasma frequency and Fermi velocity", "method": {"name": "r²SCAN", "program": "The DFT code and BoltzTraP2 26.3.1", "known_error": "In our tests on 28 metals, its plasma frequencies missed the measured ones by 13% in the median and were mostly too high, most of all in the magnets Fe and FeSn, at 1.7 and 2.6 times the measured."}, "notes": ["BoltzTraP2 interpolated the bands from 85 irreducible k-points. The sums over the Fermi surface are at 300 K, without spin–orbit coupling. The plasma frequency is Drude's, unscreened. All electrons are taken to have one mean free path λ, which isn't calculated. Correlations that make electrons heavier are left out.", "These are the figures of the magnetic order that is given, and can change much with that order."], "caution": "The crystal's structure or ground state is in some doubt; see the notes after the results.", "structure": {"cell": {"a": 4.885}, "sites": [["Ca", "3c", 0, 0.5, 0.5], ["Sn", "1a", 0, 0, 0], ["N", "1b", 0.5, 0.5, 0.5]], "relaxed_in": "r²SCAN", "starting_structure": "a calculated one from the Alexandria database"}, "values": {"plasma_frequency_eV": 3.05, "rms_fermi_velocity_1e5_m_per_s": 3.72, "resistivity_times_mean_free_path_1e-16_ohm_m2": 21.3, "spin_polarisation_of_current_percent": -26}, "ground_state": {"method": "r²SCAN", "program": "dft", "energy_above_hull_meV_per_atom": 0, "magnetic_order": "ferromagnetic"}, "notes_on_the_results": {"notes": ["The mean plasma frequency is 1.85 eV for the majority spin and 2.43 eV for the minority spin, which add in squares. In these sums the two spins have 0.19 and 0.41 states per eV and atom, with root-mean-square velocities of 4.00 and 3.59 × 10⁵ m/s. With one relaxation time, the current's spin polarisation is 26%, in favour of the minority spin.", "The remaining notes are on the crystal's structure and ground state.", "Learned potentials relaxed some other structures of this formula and put them higher, and DFT didn't calculate them, so one may still be lower.", "DFT often gives a metal weak moments that the real one lacks, so this one's may not be real.", "Spin–orbit coupling takes the ground state's largest spin moment from 0.27 to 0.09 μB."]}, "run_times": {"this_property": ["r²SCAN single point with band energies, 2 runs (5 atoms, 686 k-points, spin-polarised): 18 s (bands at 40 k-points) and 19 s (bands at 85 k-points) on 4 vCPUs (AMD EPYC).", "r²SCAN single point with band energies (5 atoms, 686 k-points, bands at 320 k-points, spin-polarised): 13 s on 16 vCPUs (AMD EPYC).", "BoltzTraP2, band interpolation and Boltzmann transport, 2 runs (5 atoms, 6 bands): 8 s (85 irreducible k-points) and 9 s (40 irreducible k-points) on 4 vCPUs (AMD EPYC).", "Together these used 7.1 vCPU-minutes."]}}